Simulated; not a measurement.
{"formula": "ZnSnP4O12", "space_group": "C2/c", "property": "band gap under pressure", "method": {"name": "r²SCAN, from cells of slightly less and more volume with the shape and atoms relaxed, at 0 K", "program": "dft", "known_error": "In our tests of r²SCAN on nine mostly stiff crystals without moments, the gap's dE/d ln V was on average 1.0 eV from the measured one and its dE/dP 7 meV per GPa, though a soft crystal's error per GPa can be many times that."}, "notes": ["The slopes leave out spin–orbit coupling, which can change them.", "The remaining notes are on the crystal's structure and ground state.", "The gap in r²SCAN is typically 20 to 30% too narrow, by our tests."], "caution": "Some of these results are doubtful; see the notes after them.", "structure": {"cell": {"a": 12.624, "b": 10.388, "c": 8.904, "beta": 126.07}, "sites": [["Zn", "4e", 0, 0.3196, 0.25], ["Sn", "4a", 0, 0, 0], ["P", "8f", 0.2253, 0.4411, 0.9774], ["P", "8f", 0.2308, 0.2496, 0.2253], ["O", "8f", 0.1099, 0.2101, 0.2112], ["O", "8f", 0.1324, 0.45, 0.4121], ["O", "8f", 0.1322, 0.0408, 0.8736], ["O", "8f", 0.1708, 0.3269, 0.0357], ["O", "8f", 0.1622, 0.1813, 0.6084], ["O", "8f", 0.2099, 0.3789, 0.7997]], "relaxed_in": "r²SCAN", "starting_structure": "a calculated one from the Alexandria database"}, "values": {"gap_slope_with_pressure_meV_per_GPa": null, "gap_slope_with_log_volume_eV": null, "least_direct_gap_slope_with_log_volume_eV": null, "hydrostatic_bulk_modulus_GPa": 41.6}, "ground_state": {"method": "r²SCAN", "program": "dft", "energy_above_hull_meV_per_atom": 64, "band_gap_eV": 4.11, "band_gap_with_spin_orbit_eV": 4.06, "magnetic_order": "none"}, "notes_on_the_results": {"notes": ["With 2% less and more volume (steps of 0.02 in ln V), and the shape and atoms relaxed, the pressure changes by +0.95 and −0.72 GPa, which is a bulk modulus of 41.6 GPa. Each 1% of volume changes a by −0.05%, b by 0.14% and c by 0.60%, and the angles too.", "The r²SCAN gap changes by −56 meV when squeezed and by +35 meV when stretched. Those make no single slope. The squeezed side alone gives a dE/d ln V of 2.80 eV and the stretched side 1.75, and neither counts as a result.", "The least direct gap changes by −57 meV when squeezed and by +37 meV when stretched. Those make no single slope. The squeezed side alone gives a dE/d ln V of 2.84 eV and the stretched side 1.86, and neither counts as a result.", "The remaining notes are on the crystal's structure and ground state.", "The crystal's relaxation moved far from the starting structure."]}, "run_times": {"this_property": ["r²SCAN relaxation in a fixed cell, 9 runs (36 atoms, 105 k-points): from 27 s (1 step) to 2.1 min (8 steps) on 16 vCPUs, summing to 9.6 min.", "r²SCAN single point with band energies, 3 runs (36 atoms, 24 k-points): from 21 s (bands at 35 k-points) to 33 s (bands at 51 k-points) on 16 vCPUs (Intel Xeon), summing to 77 s.", "Together these used 2.9 vCPU-hours."]}}